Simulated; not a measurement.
{"formula": "SrCo2Sn8", "space_group": "Cccm", "property": "surface energy and work function", "of": {"face": "(0 1 0)", "terminations": ["2 Sn, with 2 Sn at 0.65 Å and Sn at 1.45 Å beneath it as cut", "2 Sn, with Sn at 0.80 Å beneath it as cut"]}, "method": {"name": "r²SCAN on a slab", "program": "dft", "known_error": "In our r²SCAN tests, work functions were 0.2 eV too low on average and up to 0.7 (37 faces of 16 crystals), and five elements' mean surface energies within 21% of measurement; compounds' are untested."}, "notes": ["The slab has no spin, so any moment that Co would take up at the face is left out.", "The surface stress is rough: in our test on one face of a metal, it went from 0.8 to 1.9 N/m with the mesh and the thickness.", "The cut breaks 17.0 Sn–Sn (2.91 to 3.40 Å), 5.7 Sr–Sn (3.94 Å) and 2.8 Co–Sn (2.58 Å) bonds per nm², for the two new faces together.", "The slab's two sides differ, so its energy and stress are their means, and any pair of numbers is in the order of the terminations.", "The slab is bare and stoichiometric. A learned potential (PET-OMat) chose its cut and starting positions, from which r²SCAN relaxed it, with its middle held. A reconstruction may have been missed, and no other thickness was tried.", "The values leave out spin–orbit coupling.", "The remaining notes are on the crystal's structure and ground state.", "r²SCAN puts the magnetic metals Cr, Fe and Co too low in energy beside many of their compounds, so one that has been made can seem unstable, most of all where that element is among its competing phases. r²SCAN puts grey tin, the reference for Sn, about 0.1 eV per atom too far below white tin, the metal (against the real difference in Mehl et al., arXiv:2010.07168). So a metal's formation energy can be about 0.1 eV too high for each Sn atom, as our fit to measured intermetallics also finds, with a wide scatter. That changes its energy above the hull only where elemental Sn is a competing phase."], "structure": {"cell": {"a": 10.148, "b": 15.12, "c": 13.883}, "sites": [["Sr", "8l", 0.0514, 0.1639, 0], ["Co", "16m", 0.0768, 0.3549, 0.3293], ["Sn", "4a", 0, 0, 0.25], ["Sn", "4b", 0, 0.5, 0.25], ["Sn", "8h", 0, 0.208, 0.25], ["Sn", "8k", 0.25, 0.25, 0.3942], ["Sn", "8l", 0.0126, 0.5958, 0], ["Sn", "16m", 0.1893, 0.3495, 0.1617], ["Sn", "16m", 0.2302, 0.0429, 0.3874]], "relaxed_in": "r²SCAN", "starting_structure": "a calculated one from the Materials Cloud three-dimensional crystals database, as copied in the data set Massive Atomic Diversity", "slab": {"atoms": 88, "thickness_A": 15.1, "surface_cell": {"a": 10.15, "b": 13.88, "gamma": 90.0}}}, "values": {"mean_surface_energy_J_per_m2": 0.61, "work_function_eV": [4.19, 4.2], "mean_tensile_surface_stress_averaged_over_directions_N_per_m": 0.7, "outer_atoms_move_out_from_slab_middle_A": [{"Sn": {"least": -0.38, "greatest": 0.1}}, {"Sn": -0.12}]}, "ground_state": {"method": "r²SCAN", "program": "dft", "energy_above_hull_meV_per_atom": 51, "magnetic_order": "none"}, "notes_on_the_results": {"notes": ["Another cut of this face gives 0.59 J/m², as the mean of its two sides.", "Another cut of this face gives 0.6 J/m²."]}, "run_times": {"this_property": ["The learned potential PET-OMat, first guess at the structure, which DFT may not use (44 atoms): 10 s on 4 vCPUs (AMD EPYC).", "The learned potential PET-OMat, screening and relaxations of candidate slabs, 4 runs: from 2.4 min (at most 112 atoms, 1 face) to 7.0 min (at most 141 atoms, 6 faces) on 16 vCPUs (AMD EPYC), summing to 19 min.", "r²SCAN relaxation in a fixed cell, 7 runs (cell with vacuum): from 2.1 min (44 atoms, 16 k-points, 6 steps) to 9.3 min (88 atoms, 12 k-points, 6 steps) on 16 vCPUs (Intel Xeon), summing to 36 min.", "r²SCAN single point, 10 runs: from 83 s (44 atoms, 180 k-points) to 11 min (88 atoms, 24 k-points, cell with vacuum) on 16 vCPUs (Intel Xeon), summing to 48 min.", "Together these used 27 vCPU-hours.", "These runs were for 7 cuts of its faces together."]}}